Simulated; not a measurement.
{"formula": "Ni2ScGeO6", "space_group": "P1", "property": "relaxed structure and formation energy", "method": {"name": "r²SCAN+U (U = 2.4 eV on Ni)", "program": "dft", "known_error": "On oxides and halides with a U in our tests, it missed measured formation enthalpies by 0.03 eV per atom and volumes by 1% on average. Its competing phases and elements may have used any of our builds. Put on one zero, their energies agreed within 0.13 meV per atom in nine of ten, but about one magnetic run in fifty ended in another state."}, "notes": ["A learned potential took the relaxation's first steps, and DFT finished it. No distortion of lower symmetry was looked for, except any that an order of spins or orbitals brings, so the crystal may be unstable against one.", "The hull is built from a list of measured and predicted phases of these elements, in the same method. Most of those were relaxed by a learned potential and then loosely by DFT, which in a few left the potential's cell as it was.", "The energies of the metals with a U, and of O₂, F₂ and Cl₂, each have a shift that is fitted to measured formation enthalpies.", "A label such as Ni1 counts that element's sites, in the structure's order.", "Our list of phases has no other structure of this formula, so none was compared.", "Its gap is called direct or indirect in the zone of the magnetic cell, which is twice as large as the crystal's primitive cell and folds its bands.", "In our tests on oxides of divalent Mn or Ni, the gap in r²SCAN with a U was mostly too narrow, by up to 1.8 eV.", "r²SCAN+U can choose the wrong magnetic order, or give one to a crystal that really has none."], "caution": "Some of these results are doubtful; see the notes after them.", "values": {"formation_energy_eV_per_atom": -2.027, "energy_above_hull_meV_per_atom": 70, "band_gap_eV": 0.77, "gap_is_direct": false, "least_direct_gap_eV": 0.86, "density_g_per_cm3": 5.51, "volume_Å3_per_atom": 9.97, "magnetic_order": "antiferromagnetic", "kind_of_order_is_decided_in_this_method": true, "net_moment_μB_per_formula_unit": 0.0, "dimensions_of_bonding": 3, "is_polar": true, "nearest_neighbours_Å": {"Ge–O": 1.83, "Ni–O": 1.9, "Sc–O": 2.01}, "neighbours": {"Ni1": "6 O at 1.90 to 2.10 Å [NiO₆ octahedron, uneven bonds, angles 81 to 100°]", "Ni2": "6 O at 2.00 to 2.15 Å [NiO₆ octahedron, angles 74 to 102°]", "Sc": "6 O at 2.01 to 2.25 Å [ScO₆ octahedron, uneven bonds, angles 73 to 104°]", "Ge": "6 O at 1.83 to 2.00 Å [GeO₆ octahedron, angles 82 to 100°]", "O1, O2, O3, O4 and O5": "1 Ge at 1.83 to 2.00 Å, 2 Ni at 1.91 to 2.12 Å and 1 Sc at 2.01 to 2.25 Å", "O6": "2 Ni at 1.90 and 2.15 Å, 1 Ge at 1.94 Å and 1 Sc at 2.06 Å"}, "shortest_distances_of_other_pairs_Å": {"Ni–Sc": 2.77, "Ni–Ge": 2.77, "Ni–Ni": 3.54, "Sc–Ge": 3.56}, "lowest_mixture_of_other_formulas": [{"formula": "Ni2GeO4", "space_group": "Fd-3m", "share_of_atoms": 0.7, "formation_energy_eV_per_atom": -1.587, "structure_is_from": "the Materials Project"}, {"formula": "Sc2O3", "space_group": "Ia-3", "share_of_atoms": 0.25, "formation_energy_eV_per_atom": -3.946, "structure_is_from": "the Materials Project"}, {"formula": "O2", "share_of_atoms": 0.05}], "energy_above_that_mixture_meV_per_atom": 70}, "structure": {"cell": {"a": 4.94, "b": 4.993, "c": 5.387, "alpha": 62.63, "beta": 89.63, "gamma": 61.44}, "sites": [["Ni", "1a", 0, 0, 0], ["Ni", "1a", 0.492, 0.0223, 0.4677], ["Sc", "1a", 0.2066, 0.593, 0.602], ["Ge", "1a", 0.6921, 0.6135, 0.0699], ["O", "1a", 0.0673, 0.1473, 0.2574], ["O", "1a", 0.2956, 0.0891, 0.8007], ["O", "1a", 0.4265, 0.5084, 0.278], ["O", "1a", 0.6099, 0.5132, 0.7896], ["O", "1a", 0.7929, 0.8022, 0.2616], ["O", "1a", 0.8926, 0.8209, 0.7993]], "relaxed_in": "r²SCAN+U (U = 2.4 eV on Ni)", "before_relaxation": {"source": "a calculated one from the Alexandria database", "space_group": "P1", "cell": {"a": 5.007, "b": 5.052, "c": 5.445, "alpha": 62.5, "beta": 89.63, "gamma": 61.35}, "sites": [["Ni", "1a", 0, 0, 0], ["Ni", "1a", 0.4922, 0.0219, 0.4686], ["Sc", "1a", 0.2076, 0.5917, 0.6054], ["Ge", "1a", 0.6921, 0.6115, 0.0738], ["O", "1a", 0.0685, 0.1437, 0.2618], ["O", "1a", 0.296, 0.0901, 0.801], ["O", "1a", 0.4257, 0.5082, 0.282], ["O", "1a", 0.608, 0.512, 0.7931], ["O", "1a", 0.7943, 0.799, 0.266], ["O", "1a", 0.8924, 0.8183, 0.8004]]}}, "notes_on_the_results": {"notes": ["Through its 6 O, Ni1 shares a face with 1 Sc, edges with 3 Ge, and corners with 6 Ni (Ni–O–Ni 127 to 139°) and 3 Sc. Through its 6 O, Ni2 shares a face with 1 Ge, edges with 3 Sc, and corners with 6 Ni (Ni–O–Ni 127 to 139°) and 3 Ge. Through its 6 O, Sc shares a face with 1 Ni, edges with 3 Ni, and corners with 3 Ni and 6 Ge. Through its 6 O, Ge shares a face with 1 Ni, edges with 3 Ni, and corners with 3 Ni and 6 Sc.", "The formation energy is relative to Ni's fitted energy, hcp Sc (ferromagnetic in r²SCAN, unlike the real metal; the moments lower that metal by about 40 meV per Sc atom), diamond Ge and O₂'s fitted energy.", "Occupations of the d shells' natural orbitals, out of 1 for each spin, with U = 2.4 eV on Ni: Ni1, majority 1.00 × 2, 0.99 × 2, 0.64 and minority 1.00 × 2, 0.99, 0.32, 0.23; Ni2, majority 1.00 × 2, 0.99, 0.98 × 2 and minority 0.99 × 3, 0.17, 0.15.", "The electrons with a U may settle in several states, and this is the lowest that a search found in this cell."]}, "run_times": {"relaxation_and_ground_state": ["The learned potential PET-OMat, first guess at the structure, which DFT may not use (10 atoms): 8 s on 4 vCPUs (Intel Xeon).", "r²SCAN+U single point, 14 runs: from 14 s (20 atoms, 24 k-points, spin-polarised, light settings) to 49 s (10 atoms, 144 k-points, spin-polarised, light settings) on 4 vCPUs, summing to 8.0 min.", "r²SCAN+U single point, 16 runs (spin-polarised): from 12 s (20 atoms, 72 k-points, light settings) to 37 s (20 atoms, 192 k-points) on 16 vCPUs (AMD EPYC), summing to 4.9 min.", "r²SCAN+U search for the lowest filling of the orbitals, 3 runs (spin-polarised, light settings): from 23 s (20 atoms, 18 k-points) to 46 s (10 atoms, 3×3×3 k-mesh) on 4 vCPUs, summing to 98 s.", "r²SCAN+U relaxation, 4 runs (spin-polarised): from 23 s (10 atoms, 384 k-points, 2 steps) to 63 s (10 atoms, 448 k-points, 9 steps) on 16 vCPUs (AMD EPYC), summing to 2.5 min.", "r²SCAN+U single point with band energies, 2 runs (20 atoms, 192 k-points, spin-polarised): 40 s (bands at 30 k-points) and 68 s (bands at 292 k-points) on 16 vCPUs (AMD EPYC).", "Together these used 3.1 vCPU-hours."]}}